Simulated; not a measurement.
{"formula": "La2Ni7", "space_group": "R-3m", "property": "relaxed structure and formation energy", "method": {"name": "r²SCAN", "program": "dft", "known_error": "On magnetic metals in our tests, it missed measured formation enthalpies by 0.08 eV per atom and volumes by 2% on average. Its competing phases and elements may have used one too. Put on one zero, their energies agreed within 0.13 meV per atom in nine of ten, but about one magnetic run in fifty ended in another state."}, "notes": ["A learned potential took the relaxation's first steps, and DFT finished it. No distortion of lower symmetry was looked for, except any that an order of spins or orbitals brings, so the crystal may be unstable against one.", "The hull is built from a list of measured and predicted phases of these elements, in the same method. Most of those were relaxed by a learned potential and then loosely by DFT, which in a few left the potential's cell as it was.", "In our tests the cohesive energies of 22 transition metals missed by 0.4 eV per atom on average, and a compound carries its elements' errors in proportion.", "The states at the Fermi level are averaged over about 0.1 eV.", "A label such as La1 counts that element's sites, in the structure's order.", "The formation energy is relative to double hcp La and ferromagnetic fcc Ni.", "r²SCAN can give a metal moments that are too large, or that the real one lacks, and can choose the wrong order."], "caution": "Some of these results are doubtful; see the notes after them.", "structure": {"cell": {"a": 4.991, "c": 36.709}, "sites": [["La", "6c", 0, 0, 0.3539], ["La", "6c", 0, 0, 0.4494], ["Ni", "3a", 0, 0, 0], ["Ni", "6c", 0, 0, 0.1129], ["Ni", "6c", 0, 0, 0.2211], ["Ni", "9d", 0.5, 0, 0.5], ["Ni", "18h", 0.166, 0.834, 0.9413]], "relaxed_in": "r²SCAN", "before_relaxation": {"source": "a calculated one from the Materials Project", "space_group": "R-3m", "cell": {"a": 5.016, "c": 36.976}, "sites": [["La", "6c", 0, 0, 0.3531], ["La", "6c", 0, 0, 0.4494], ["Ni", "3a", 0, 0, 0], ["Ni", "6c", 0, 0, 0.1123], ["Ni", "6c", 0, 0, 0.2215], ["Ni", "9d", 0.5, 0, 0.5], ["Ni", "18h", 0.1661, 0.8339, 0.9418]]}}, "values": {"formation_energy_eV_per_atom": -0.257, "energy_above_hull_meV_per_atom": 0, "cohesive_energy_eV_per_atom": 4.75, "band_gap_eV": 0.0, "states_at_fermi_level_per_eV_per_atom": 0.66, "unenhanced_sommerfeld_coefficient_mJ_per_K2_per_mol_of_atoms": 1.56, "density_g_per_cm3": 8.66, "volume_Å3_per_atom": 14.66, "magnetic_order": "ferromagnetic", "kind_of_order_is_decided_in_this_method": false, "net_moment_μB_per_formula_unit": 1.33, "dimensions_of_bonding": 3, "is_polar": false, "nearest_neighbours_Å": {"Ni–Ni": 2.44, "La–Ni": 2.86}, "neighbours": {"La1": "12 Ni (6 at 2.86, 3 at 2.98 and 3 at 3.25 Å) and 4 La (3 at 3.25 and 1 at 3.50 Å)", "La2": "18 Ni (6 at 2.88, 6 at 3.11 and 6 at 3.26 Å) and 2 La at 3.50 and 3.72 Å", "Ni1": "6 Ni at 2.59 Å and 6 La at 2.98 Å [icosahedron]", "Ni2 and Ni3": "9 Ni (6 at 2.44 to 2.46 and 3 at 2.88 Å) and 3 La at 2.88 Å", "Ni4": "8 Ni (2 at 2.45, 2 at 2.46 and 4 at 2.50 Å) and 4 La at 3.11 Å [icosahedron]", "Ni5": "7 Ni at 2.44 to 2.59 Å and 5 La (2 at 2.86, 1 at 3.25 and 2 at 3.26 Å) [icosahedron]"}, "lowest_mixture_of_other_formulas": [{"formula": "La5Ni19", "space_group": "R-3m", "share_of_atoms": 0.855, "formation_energy_eV_per_atom": -0.252, "structure_is_by_analogy": true}, {"formula": "La7Ni16", "space_group": "I-42m", "share_of_atoms": 0.145, "formation_energy_eV_per_atom": -0.278, "structure_is_from": "the Materials Project"}], "energy_above_that_mixture_meV_per_atom": -1}, "measured": ["Measured on La2Ni7 (Ce2Ni7 type, P63/mmc): density 8.345 g/cm³ (single crystal, 293 K, X-ray density, single-crystal X-ray diffraction).", "Measured on La2Ni7 (Ce2Ni7 type, P63/mmc): density 8.36 g/cm³ (X-ray density, X-ray powder diffraction).", "Measured on La2Ni7 (P63/mmc): formation enthalpy -216 kJ/mol.", "Measured on La2Ni7 (P63/mmc): saturation moment per atom 0.06778 μB (polycrystal, in a saturating field, 5 K, magnetisation to 9 T).", "Measured on La2Ni7 (P63/mmc): saturation moment per atom 0.08556 μB (in a saturating field, 4.2 K, magnetisation extrapolated from high field).", "Measured on La2Ni7 (P63/mmc): volume 15.21 Å³/atom (diffraction).", "Measured on La2Ni7 (P63/mmc): volume 15.12 Å³/atom (diffraction)."], "notes_on_the_results": {"notes": ["Another structure of this formula, a measured one (COD 1523332) in space group P6_3/mmc, is level with the crystal, and has nearly the same volume.", "The relaxed crystal is itself among the listed phases, one from the Materials Project, and the Materials Project or the COD lists a sample in its space group.", "The magnetic order is undecided, since the lowest states are too close to rank with confidence."]}, "run_times": {"relaxation_and_ground_state": ["r²SCAN single point, 2 runs (18 atoms): 17 s (242 k-points, light settings) and 18 s (49 k-points, spin-polarised) on 4 vCPUs (AMD EPYC).", "r²SCAN single point, 14 runs: from 12 s (18 atoms, 242 k-points, spin-polarised, light settings) to 68 s (36 atoms, 200 k-points, spin-polarised) on 16 vCPUs (AMD EPYC), summing to 5.6 min.", "r²SCAN relaxation, 2 runs (18 atoms): 24 s (169 k-points, spin-polarised, 6 steps) and 25 s (400 k-points, 4 steps) on 16 vCPUs (AMD EPYC).", "r²SCAN single point (18 atoms, 242 k-points, spin-polarised, light settings): 7.4 min on 32 vCPUs (AMD EPYC).", "r²SCAN single point with band energies (18 atoms, 400 k-points, bands at 104 k-points, spin-polarised): 44 s on 16 vCPUs (AMD EPYC).", "Together these used 5.9 vCPU-hours."]}}